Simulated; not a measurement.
{"formula": "Fe10O9F11", "space_group": "Pm", "property": "refractive index and optical absorption", "method": {"name": "r²SCAN+U by independent particles, moved to HSE06's gap, without excitons, local fields, phonons or spin–orbit coupling", "program": "dft", "known_error": "We have no test on magnets, and in our tests on 54 other crystals with direct gaps over 1.2 eV, it missed the refractive index measured below the gap by 3% on average."}, "notes": ["In a magnet one shift for all transitions is crude, and those within an ion's own shell, which colour many such crystals, are missing.", "The onsets share the error of HSE06's gap. In our tests on 44 magnetic insulators of 3d metals, HSE06 missed the measured gap, mostly an edge of absorption, by 0.7 eV on average, and was usually too wide.", "Coordinates of k are in the reciprocal axes of the conventional cell.", "The remaining notes are on the crystal's structure and ground state.", "In our tests on five chlorides and bromides, the gap in r²SCAN with a U was up to 1.5 eV too narrow. We have tested no fluoride, whose gap may be several eV too narrow.", "r²SCAN+U can choose the wrong magnetic order, or give one to a crystal that really has none."], "caution": "Some of these results are doubtful; see the notes after them.", "values": {"refractive_index_at_long_wavelengths": 2.02, "electronic_permittivity": 4.08, "refractive_index_at_589_nm": 2.12, "refractive_index_at_589_nm_by_polarisation": {"at 39° from a": 2.01, "along b": 2.16, "at 41° from c": 2.19}, "birefringence_at_long_wavelengths": 0.176, "birefringence_at_589_nm": 0.176, "abbe_number": null, "onset_of_direct_absorption_at_1_per_μm_eV": 1.75, "onset_above_band_gap_eV": 0.05, "onset_of_direct_absorption_at_10_per_μm_eV": 3.34, "direct_absorption_at_589_nm_per_μm": 0.043, "efficiency_of_an_ideal_solar_cell_0.5_μm_thick_by_direct_absorption_percent": 9.6}, "structure": {"cell": {"a": 4.676, "b": 15.258, "c": 4.686, "beta": 91.66}, "sites": [["Fe", "1a", 0, 0, 0], ["Fe", "1b", 0.4441, 0.5, 0.493], ["Fe", "2c", 0.0352, 0.4016, 0.9948], ["Fe", "2c", 0.4537, 0.2985, 0.5113], ["Fe", "2c", 0.5043, 0.0927, 0.4966], ["Fe", "2c", 0.9591, 0.2073, 0.942], ["O", "1a", 0.301, 0, 0.2968], ["O", "1a", 0.701, 0, 0.6933], ["O", "1b", 0.1878, 0.5, 0.7972], ["O", "2c", 0.176, 0.3018, 0.7917], ["O", "2c", 0.299, 0.3987, 0.3008], ["O", "2c", 0.6695, 0.2015, 0.6667], ["F", "1b", 0.7963, 0.5, 0.1951], ["F", "2c", 0.1874, 0.1096, 0.7821], ["F", "2c", 0.2681, 0.201, 0.2768], ["F", "2c", 0.687, 0.4012, 0.699], ["F", "2c", 0.7824, 0.3029, 0.1828], ["F", "2c", 0.7839, 0.1115, 0.1801]], "relaxed_in": "r²SCAN+U (U = 2.5 eV on Fe)", "starting_structure": "a calculated one from the Materials Project"}, "ground_state": {"method": "r²SCAN+U", "program": "dft", "energy_above_hull_meV_per_atom": 25, "magnetic_order": "ferrimagnetic"}, "notes_on_the_results": {"notes": ["Every transition is moved up by 0.52 eV, which makes the least direct gap 1.75 eV, as in HSE06. The band gap in HSE06 is 1.70 eV, and without phonons nothing is absorbed between the two.", "The transition across r²SCAN+U's least direct gap, at the zone-boundary point k = (0.5, 0.5, 0), is weak: its Kane energy 2|p|²/m is 0.01 eV, as a mean over polarisations. That is summed over the 2 transitions within about 0.03 eV of the lowest. No transition at that point up to 3.0 eV higher has a mean Kane energy of 1 eV.", "Some polarisation reaches 1 per μm at 1.75 eV, but from 2.01 to 2.69 eV none does, and only at 3.05 eV do they all. The first polarisation lies along b and the last at 40° from c, 90° apart. In between, the strongest absorption falls back to 0.00 per μm, at 2.50 eV.", "Up to 9 eV, the mean ε₂, smoothed by 0.1 eV, has peaks of 4.3 at 4.0 eV and 3.1 at 7.2 eV.", "Light of 589 nm lies above the direct gap, so the index there is the real part of a complex one, which we haven't tested and which can change fast with the wavelength. The mean index rises by 0.1730 from 656 to 486 nm, for an Abbe number of 6.5, which doesn't count, since the crystal absorbs at or near those wavelengths.", "Sunlight (AM1.5G) offers 22.5 mA/cm² above the band gap of 1.70 eV, of which a film 500 nm thick on a mirror, with no reflection at its front, absorbs 7.6 by direct transitions. With only the radiative loss of a perfect absorber with that gap, a film's efficiency would be 9.6%.", "A weaker band lies below the main absorption, and the onset at 1 per μm may be either's."]}, "run_times": {"this_property": ["HSE06 single point with band energies (30 atoms, 24 k-points, bands at 4 k-points, spin-polarised): 2.0 min on 16 vCPUs (Intel Xeon).", "r²SCAN+U single point with independent-particle optics (30 atoms, 120 k-points, 60-point k-mesh for the optics, 274 bands, k·p interpolation between the k-points, spin-polarised): 2.9 min on 16 vCPUs (Intel Xeon).", "r²SCAN+U single point with independent-particle optics (30 atoms, 120 k-points, 1 k-point for the optics, 87 empty bands, spin-polarised): 5.8 min on 16 vCPUs (Intel Xeon).", "Together these used 2.9 vCPU-hours."]}}